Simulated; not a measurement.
{"formula": "Pt2Cu3Zn", "space_group": "Cmmm", "property": "plasma frequency and Fermi velocity", "method": {"name": "r²SCAN", "program": "The DFT code and BoltzTraP2 26.3.1", "known_error": "In our tests on 28 metals, its plasma frequencies missed the measured ones by 13% in the median and were mostly too high, most of all in the magnets Fe and FeSn, at 1.7 and 2.6 times the measured."}, "notes": ["BoltzTraP2 interpolated the bands from 430 irreducible k-points. The sums over the Fermi surface are at 300 K, without spin–orbit coupling. The plasma frequency is Drude's, unscreened. All electrons are taken to have one mean free path λ, which isn't calculated. Correlations that make electrons heavier are left out."], "values": {"plasma_frequency_eV": 6.08, "rms_fermi_velocity_1e5_m_per_s": 7.91, "resistivity_times_mean_free_path_1e-16_ohm_m2": 11.2, "lowest_plasma_frequency_eV": 5.81, "highest_plasma_frequency_eV": 6.43, "resistivity_times_mean_free_path_along_best_axis_1e-16_ohm_m2": 9.83, "resistivity_times_mean_free_path_along_worst_axis_1e-16_ohm_m2": 12.5}, "structure": {"cell": {"a": 3.754, "b": 11.242, "c": 3.729}, "sites": [["Pt", "4i", 0, 0.3404, 0], ["Cu", "2c", 0.5, 0, 0.5], ["Cu", "4j", 0, 0.1681, 0.5], ["Zn", "2a", 0, 0, 0]], "relaxed_in": "r²SCAN", "starting_structure": "a calculated one from the Alexandria database"}, "ground_state": {"method": "r²SCAN", "program": "dft", "energy_above_hull_meV_per_atom": 41, "magnetic_order": "none"}, "notes_on_the_results": {"notes": ["The plasma frequency is 6.43 eV along c, 6.00 along a and 5.81 along b, with a root mean square of 6.08. On their own k-mesh, these sums have 0.30 states per eV and atom at the Fermi level.", "The resistivity times λ is 9.83 × 10⁻¹⁶ Ω m² along c, 11.6 along b and 12.5 along a, with a harmonic mean of 11.2."]}, "run_times": {"this_property": ["r²SCAN single point with band energies, 2 runs (6 atoms, 576 k-points): 20 s (bands at 156 k-points) and 29 s (bands at 320 k-points) on 4 vCPUs (AMD EPYC).", "r²SCAN single point with band energies (6 atoms, 576 k-points, bands at 430 k-points): 8 s on 16 vCPUs (AMD EPYC).", "BoltzTraP2, band interpolation and Boltzmann transport, 2 runs (6 atoms, 4 bands): 8 s (156 irreducible k-points) and 11 s (430 irreducible k-points) on 4 vCPUs (AMD EPYC).", "Together these used 6.7 vCPU-minutes."]}}